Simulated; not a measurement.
{"formula": "Sc8Zn2In", "space_group": "C2/m", "property": "orbital make-up of the electronic states", "method": {"name": "r²SCAN, with Löwdin's projections of the states", "program": "our DFT code", "known_error": "In our tests on 61 crystals, our DFT code and VASP agreed within 0.05 eV on a centre and 1 point on a share nine times in ten, but another choice of orbitals often changes a share by 10 to 60% of itself, and typically moves a centre by 0.1 eV, or by 0.3 for an early metal's d and 0.7 for a metal's p."}, "notes": ["Our DFT code projects the states on free atoms' orbitals, made orthogonal by Löwdin's method, and our own script averages over energy, so counts and shares are approximate.", "A shell's centre is the mean energy of the middle 80% of its filled states, over all its element's atoms, and its marks are the means around their 10% and 90% points. Its count includes its share of the bonds, so a formally empty shell has one too.", "In our tests against measurement (in arXiv:1505.05245 and arXiv:2007.11150), r²SCAN put the d states of Zn and Cd 1.6 to 3.2 eV too high.", "Energies are from the Fermi level, and states are counted down to −17 eV. A shell may have gaps between its marks, so its centre is a mean and needn't be a level. Weight in a distant band can pull a mark far out, and the centre too.", "Densities of states are of both spins, and are converged to about 5%, except beside narrow peaks and in dips. Those at the Fermi level are averaged over about 0.1 eV, so beside a steep edge they take in its tail.", "The rest of the states lies in shells that aren't named, such as most elements' outer s, or in no orbital, as between the atoms. Most metals' empty p shells aren't projected on, so their neighbours' counts and shares take in part of that weight.", "The d shell of Sc is wide enough to take in part of the neighbours' states, so its weight in the filled states and at the Fermi level can be too high.", "These states are calculated without spin–orbit coupling, which would split In 5p."], "caution": "The crystal's structure or ground state is in some doubt; see the notes after the results.", "structure": {"cell": {"a": 15.137, "b": 4.744, "c": 7.597, "beta": 117.36}, "sites": [["Sc", "4i", 0.1059, 0, 0.4655], ["Sc", "4i", 0.1875, 0, 0.9601], ["Sc", "4i", 0.3429, 0, 0.781], ["Sc", "4i", 0.4422, 0, 0.2707], ["Zn", "4i", 0.2885, 0, 0.3714], ["In", "2a", 0, 0, 0]], "relaxed_in": "r²SCAN", "starting_structure": "a calculated one from the Alexandria database"}, "values": {"filled_shells": {"Sc 3d": {"electrons_per_atom": 1.9, "centre_eV": -1.06, "lower_mark_eV": -3.2, "upper_mark_eV": -0.2}, "Zn 3d": {"electrons_per_atom": 9.9, "centre_eV": -7.19, "lower_mark_eV": -7.3, "upper_mark_eV": -7.1}, "In 5s": {"electrons_per_atom": 1.3, "centre_eV": -5.75, "lower_mark_eV": -6.8, "upper_mark_eV": -3.3}, "In 5p": {"electrons_per_atom": 3.0, "centre_eV": -1.85, "lower_mark_eV": -3.5, "upper_mark_eV": -0.6}}, "states_at_the_fermi_level_per_eV_per_atom": 0.8, "mean_states_per_eV_per_atom_in_ranges_from_the_fermi_level": {"−1.5 to 0 eV": 0.96, "−0.3 to 0 eV": 0.89, "0 to 0.3 eV": 0.71, "0 to 1.5 eV": 1.15}, "shares_at_the_fermi_level_percent": {"Sc 3d": 81, "In 5p": 4, "the rest": 15}, "states_at_the_fermi_level_per_eV_per_atom_of_its_element": {"Sc 3d": 0.88, "Zn 3d": 0.015, "In 5s": 0.015, "In 5p": 0.35}}, "ground_state": {"method": "r²SCAN", "program": "our DFT code", "energy_above_hull_meV_per_atom": 49, "magnetic_order": "ferromagnetic", "kind_of_order_is_decided_in_this_method": false}, "notes_on_the_results": {"notes": ["Within 1.5 eV of the Fermi level the density of states, per eV and atom and averaged over about 0.1 eV, is highest (1.47) at +1.15 eV. Within 1.5 eV of the Fermi level it is lowest (0.59) at the lower end of that range.", "The remaining notes are on the crystal's structure and ground state.", "The magnetic order is undecided, since the lowest states are too close to rank with confidence. DFT often gives a metal weak moments that the real one lacks, so this one's may not be real."]}, "run_times": {"this_property": ["Our DFT code, r²SCAN single point with density of states (11 atoms, 384 k-points, 2,250-point k-mesh for the density of states, spin-polarised): 3.6 min on 16 vCPUs (AMD EPYC)."]}}